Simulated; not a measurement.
{"formula": "K3NaU2Te6", "space_group": "C2/m", "property": "band gap", "method": {"name": "HSE06, without phonons or spin–orbit coupling", "program": "dft", "known_error": "We have no test on such magnets, and in our tests on four magnetic dioxides of actinides HSE06 missed the measured gap by 0.3 eV on average."}, "notes": ["The least direct gap is taken within one spin.", "HSE06 with spin–orbit coupling isn't set up here for magnets.", "Spin–orbit coupling, which is left out, splits a partly filled f shell, and may change this gap markedly.", "Coordinates of k are in the reciprocal axes of the conventional cell.", "The remaining notes are on the crystal's structure and ground state.", "A partly filled 5f shell has several states in r²SCAN, and a calculation can end in one that is up to 0.1 eV per atom above the lowest, with another gap and another ranking of the magnetic orders. In our tests, r²SCAN's volumes for metals with moments on uranium ran from 4% too small to 7% too large.", "DFT can miss strong correlation in the 5f bands of uranium, so the real states at the Fermi level may be quite different.", "The ground state's two gaps alone don't show whether spin–orbit coupling has inverted the bands.", "r²SCAN+rVV10 can give a metal moments that are too large, or that the real one lacks, and can choose the wrong order."], "caution": "Some of these results are doubtful; see the notes after them.", "values": {"band_gap_eV": 1.87, "gap_type": "indirect", "valence_top_at": "Γ", "conduction_bottom_at": "zone-boundary point k = (0, 1, 0.5)", "least_direct_gap_eV": 1.9, "least_direct_gap_at": "Γ", "band_gap_with_spin_orbit_eV": null}, "structure": {"cell": {"a": 7.861, "b": 13.603, "c": 8.481, "beta": 107.91}, "sites": [["K", "2a", 0, 0, 0], ["K", "4g", 0, 0.3414, 0], ["Na", "2d", 0, 0.5, 0.5], ["U", "4h", 0, 0.1675, 0.5], ["Te", "4i", 0.2193, 0, 0.7103], ["Te", "8j", 0.2478, 0.3238, 0.7143]], "relaxed_in": "r²SCAN+rVV10", "starting_structure": "a calculated one from the Alexandria database"}, "ground_state": {"method": "r²SCAN+rVV10", "program": "dft", "energy_above_hull_meV_per_atom": 0, "band_gap_eV": 0.0, "band_gap_with_spin_orbit_eV": 0.08, "magnetic_order": "ferromagnetic", "kind_of_order_is_decided_in_this_method": false}, "notes_on_the_results": {"notes": ["Both edges belong to the majority spin.", "HSE06's state is the lower of two that were found with the d or f orbitals filled differently, by 40 meV per atom.", "The structure was relaxed as a metal's, since r²SCAN+rVV10 leaves it no gap.", "The remaining notes are on the crystal's structure and ground state.", "The ground state's moments on uranium are the spins alone, without the orbital moments that spin–orbit coupling brings. The real moments on uranium, and their order, may be quite different, and in many such metals they vanish.", "The magnetic order is undecided, since an order that lay near or below parallel spins in rougher runs has no final run on this structure.", "The gap depends on the magnetic order: on the k-points of the final runs in r²SCAN+rVV10, an order with opposed spins at +11.5 meV per U has a gap of about 0.4 eV, where the given order has none.", "The ground state's bands, in r²SCAN+rVV10, touch or overlap only slightly, and that functional can close a real gap."]}, "run_times": {"this_property": ["HSE06 single point with band energies, 2 runs (12 atoms, 48 k-points, bands at 8 k-points, spin-polarised): 99 min to 1.8 h each on 32 vCPUs (Intel Xeon).", "PBEsol+U single point, 8 runs (12 atoms, 8 k-points, spin-polarised): 32 s to 7.1 min each on 4 vCPUs (Intel Xeon), summing to 36 min.", "PBEsol+U search for the lowest filling of the orbitals (12 atoms, 8 k-points, spin-polarised, light settings): 5.2 min on 4 vCPUs (Intel Xeon).", "Together these used 114 vCPU-hours."]}}